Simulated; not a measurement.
{"formula": "RuI2Br", "space_group": "Ama2", "property": "relaxed structure and formation energy", "method": {"name": "r²SCAN+rVV10", "program": "dft", "known_error": "On crystals of molecules or chains in our tests, it missed measured formation enthalpies by 0.07 eV per atom and volumes by 3% on average. Its competing phases and elements may have used any of our builds. Put on one zero, their energies agreed within 0.13 meV per atom in nine of ten, but about one magnetic run in fifty ended in another state."}, "notes": ["A learned potential took the relaxation's first steps, and DFT finished it. No distortion of lower symmetry was looked for, except any that an order of spins or orbitals brings, so the crystal may be unstable against one.", "The values with spin–orbit coupling rest on a further run, with no atom moved and the spins started along c. All the others leave it out.", "The hull is built from a list of measured and predicted phases of these elements, in the same method. Most of those were relaxed by a learned potential and then loosely by DFT, which in a few left the potential's cell as it was.", "In our tests the cohesive energies of 22 transition metals missed by 0.4 eV per atom on average, and a compound carries its elements' errors in proportion.", "The states at the Fermi level are averaged over about 0.1 eV.", "A label such as I1 counts that element's sites, in the structure's order.", "The formation energy is relative to hcp Ru, solid I₂ and solid Br₂.", "Our list of phases has no other structure of this formula, so none was compared.", "Without a U, r²SCAN+rVV10 can turn an insulating oxide or halide with moments into a metal.", "The magnetic orders were compared without spin–orbit coupling, which is strong on Ru, and can change which is lowest.", "r²SCAN+rVV10 can give a metal moments that are too large, or that the real one lacks, and can choose the wrong order."], "caution": "Some of these results are doubtful; see the notes after them.", "values": {"formation_energy_eV_per_atom": -0.221, "energy_above_hull_meV_per_atom": 11, "cohesive_energy_eV_per_atom": 2.99, "band_gap_eV": 0.0, "states_at_fermi_level_per_eV_per_atom": 0.45, "unenhanced_sommerfeld_coefficient_mJ_per_K2_per_mol_of_atoms": 1.07, "density_g_per_cm3": 5.82, "volume_Å3_per_atom": 31.03, "magnetic_order": "ferromagnetic", "kind_of_order_is_decided_in_this_method": true, "net_moment_μB_per_formula_unit": 1.0, "formation_energy_with_spin_orbit_eV_per_atom": -0.213, "band_gap_with_spin_orbit_eV": 0.0, "states_at_fermi_level_with_spin_orbit_per_eV_per_atom": 0.5, "dimensions_of_bonding": 1, "is_polar": true, "nearest_neighbours_Å": {"Ru–Br": 2.55, "Ru–I": 2.64}, "neighbours": {"Ru": "2 Br at 2.55 Å, 4 I (2 at 2.64 and 2 at 2.68 Å) and 2 Ru at 3.15 Å [RuBr₂I₄ octahedron, angles 86 to 93°]", "I1": "2 Ru at 2.64 Å (73° apart)", "I2": "2 Ru at 2.68 Å (72° apart)", "Br": "2 Ru at 2.55 Å (76° apart)"}, "lowest_mixture_of_other_formulas": [{"formula": "RuI3", "space_group": "R-3", "share_of_atoms": 0.667, "formation_energy_eV_per_atom": -0.144, "structure_is_from": "Alexandria"}, {"formula": "RuBr3", "space_group": "Pmmn", "share_of_atoms": 0.333, "formation_energy_eV_per_atom": -0.405, "structure_is_from": "the Materials Project"}], "energy_above_that_mixture_meV_per_atom": 11}, "structure": {"cell": {"a": 6.306, "b": 6.782, "c": 11.607}, "sites": [["Ru", "4a", 0, 0, 0], ["I", "4b", 0.25, 0.157, 0.1582], ["I", "4b", 0.25, 0.1804, 0.4973], ["Br", "4b", 0.25, 0.1431, 0.849]], "relaxed_in": "r²SCAN+rVV10", "before_relaxation": {"source": "a calculated one from the Open Quantum Materials Database", "space_group": "Ama2", "cell": {"a": 6.101, "b": 7.178, "c": 12.348}, "sites": [["Ru", "4a", 0, 0, 0], ["I", "4b", 0.25, 0.1531, 0.1523], ["I", "4b", 0.25, 0.1917, 0.4957], ["Br", "4b", 0.25, 0.1378, 0.855]]}}, "notes_on_the_results": {"notes": ["Through its 4 I and 2 Br, Ru shares faces with 2 Ru.", "The strongest bonds, judged by their lengths, form chains, and the shortest contact between those is I–I at 3.94 Å.", "A distortion to a lower symmetry shifts atoms by up to 0.06 Å, which is averaged out in the structure that is given."]}, "run_times": {"relaxation_and_ground_state": ["The learned potential PET-MAD, first guess at the structure, which DFT may not use (8 atoms): 11 s on 4 vCPUs (Intel Xeon).", "r²SCAN+rVV10 single point, 7 runs (8 atoms): from 20 s (32 k-points, spin-polarised) to 42 s (120 k-points, spin-polarised, light settings) on 4 vCPUs (Intel Xeon), summing to 3.3 min.", "r²SCAN+rVV10 single point, 19 runs (spin-polarised): from 12 s (8 atoms, 192 k-points, light settings) to 37 s (8 atoms, 360 k-points) on 16 vCPUs, summing to 7.5 min.", "r²SCAN+rVV10 relaxation, 10 runs: from 25 s (8 atoms, 360 k-points, 5 steps) to 3.7 min (16 atoms, 180 k-points, spin-polarised, 11 steps) on 16 vCPUs (Intel Xeon), summing to 14 min.", "r²SCAN+rVV10 single point (8 atoms, 120 k-points, spin-polarised, light settings): 58 s on 16 vCPUs (Intel Xeon).", "r²SCAN+rVV10 single point with band energies, 2 runs (8 atoms, 360 k-points, spin-polarised): 32 s (bands at 27 k-points) and 95 s (bands at 281 k-points) on 16 vCPUs.", "r²SCAN+rVV10 single point with density of states (8 atoms, 96 k-points, 768-point k-mesh for the density of states, spin-polarised): 31 s on 16 vCPUs (Intel Xeon).", "r²SCAN+rVV10+SOC single point with density of states (8 atoms, 96 k-points, 768-point k-mesh for the density of states): 2.3 min on 16 vCPUs (Intel Xeon).", "Together these used 7.6 vCPU-hours."]}}